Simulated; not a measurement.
{"formula": "Sc3S4", "space_group": "I4/mmm", "property": "orbital make-up of the electronic states", "method": {"name": "r²SCAN, with Löwdin's projections of the states", "program": "our DFT code", "known_error": "In our tests on 61 crystals, our DFT code and VASP agreed within 0.05 eV on a centre and 1 point on a share nine times in ten, but another choice of orbitals often changes a share by 10 to 60% of itself, and typically moves a centre by 0.1 eV, or by 0.3 for an early metal's d and 0.7 for a metal's p."}, "notes": ["Our DFT code projects the states on free atoms' orbitals, made orthogonal by Löwdin's method, and our own script averages over energy, so counts and shares are approximate.", "A shell's centre is the mean energy of the middle 80% of its filled states, over all its element's atoms, and its marks are the means around their 10% and 90% points. Its count includes its share of the bonds, so a formally empty shell has one too.", "Energies are from the Fermi level, and states are counted down to −17 eV. A shell may have gaps between its marks, so its centre is a mean and needn't be a level. Weight in a distant band can pull a mark far out, and the centre too.", "Densities of states are of both spins, and are converged to about 5%, except beside narrow peaks and in dips. Those at the Fermi level are averaged over about 0.1 eV, so beside a steep edge they take in its tail.", "The rest of the states lies in shells that aren't named, such as most elements' outer s, or in no orbital, as between the atoms. Most metals' empty p shells aren't projected on, so their neighbours' counts and shares take in part of that weight.", "The d shell of Sc is wide enough to take in part of the neighbours' states, so its weight in the filled states and at the Fermi level can be too high."], "structure": {"cell": {"a": 5.183, "c": 10.257}, "sites": [["Sc", "2a", 0, 0, 0], ["Sc", "4d", 0, 0.5, 0.25], ["S", "4c", 0, 0.5, 0], ["S", "4e", 0, 0, 0.25]], "relaxed_in": "r²SCAN", "starting_structure": "a calculated one, made by putting other elements into a structure from the Materials Project or the Crystallography Open Database and relaxing it with the learned potential PET-OMat"}, "values": {"filled_shells": {"Sc 3d": {"electrons_per_atom": 1.8, "centre_eV": null, "lower_mark_eV": null, "upper_mark_eV": -0.5}, "S 3p": {"electrons_per_atom": 4.8, "centre_eV": -4.28, "lower_mark_eV": -5.9, "upper_mark_eV": -2.4}}, "states_at_the_fermi_level_per_eV_per_atom": 0.26, "mean_states_per_eV_per_atom_in_ranges_from_the_fermi_level": {"−1.5 to 0 eV": 0.095, "−0.3 to 0 eV": 0.22, "0 to 0.3 eV": 0.35, "0 to 1.5 eV": 0.61}, "shares_at_the_fermi_level_percent": {"Sc 3d": 85, "S 3p": 10, "the rest": 5}, "states_at_the_fermi_level_per_eV_per_atom_of_its_element": {"Sc 3d": 0.52, "S 3p": 0.044}}, "ground_state": {"method": "r²SCAN", "program": "our DFT code", "energy_above_hull_meV_per_atom": 49, "magnetic_order": "none"}, "notes_on_the_results": {"notes": ["Part of Sc 3d lies far down, among the s bands, which pull its lower mark down to −10.3 eV, and can pull its centre too, which comes out at −4.11 eV, so neither is given as a value.", "Within 1.5 eV of the Fermi level the density of states, per eV and atom and averaged over about 0.1 eV, is highest (1.43) at the upper end of that range. Unaveraged, it is under 0.002, as in a gap or a very light band, from about −1.49 to −1.19 eV.", "The remaining notes are on the crystal's structure and ground state.", "The crystal lies 49 meV per atom above another structure of this formula, one built by analogy with a form of Sc₃Se₂S₂, in space group C2/m."]}, "run_times": {"this_property": ["Our DFT code, r²SCAN single point with density of states (7 atoms, 8×8×8 k-mesh, 14×14×14 k-mesh for the density of states): 10 s on 16 vCPUs (AMD EPYC)."]}}